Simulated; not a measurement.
{"formula": "Na3TbAc2S6", "space_group": "C2/m", "property": "band gap", "method": {"name": "HSE06, without phonons or spin–orbit coupling, but for the values that name the coupling", "program": "our DFT code", "known_error": "In our tests on six semiconductors with 4f electrons in the core, HSE06's gap was narrower than the measured one, mostly an edge of absorption, by 0.35 eV on average and by up to 0.6."}, "notes": ["HSE06's band edges were sought on its k-mesh, at points where the ground state's bands lie at or near their edges, and where its own levels pointed to a narrower gap. So a place that symmetry doesn't fix is usually taken from those bands, and is only rough.", "Real 4f levels can lie within the gap, and absorb light below it.", "Coordinates of k are in the reciprocal axes of the conventional cell.", "The remaining notes are on the crystal's structure and ground state.", "Tb is calculated as trivalent, with its 4f electrons held in the core, so their moment and levels are left out. Its PAW file is pslibrary's, regenerated with an added f projector that was set by agreement with VASP.", "The ground state's values with spin–orbit coupling are our DFT code's without it, plus the changes that VASP finds in r²SCAN, since our DFT code can't add it with our PAW files that hold 4f electrons in the core."], "values": {"band_gap_eV": 3.41, "gap_type": "indirect", "valence_top_at": "near k = (0.07, 0.13, 0.01)", "conduction_bottom_at": "zone-boundary point k = (1, 0, 0)", "least_direct_gap_eV": 3.54, "least_direct_gap_at": "zone-boundary point k = (1, 0, 0)", "band_gap_with_spin_orbit_eV": 3.39, "least_direct_gap_with_spin_orbit_eV": 3.51}, "structure": {"cell": {"a": 18.036, "b": 4.211, "c": 8.216, "beta": 100.61}, "sites": [["Na", "2a", 0, 0, 0], ["Na", "4i", 0.3392, 0, 0.6727], ["Tb", "2c", 0, 0, 0.5], ["Ac", "4i", 0.3346, 0, 0.1769], ["S", "4i", 0.1567, 0, 0.569], ["S", "4i", 0.1664, 0, 0.0794], ["S", "4i", 0.5, 0, 0.2727]], "relaxed_in": "r²SCAN+rVV10", "starting_structure": "a calculated one from the Alexandria database"}, "ground_state": {"method": "r²SCAN+rVV10", "program": "our DFT code", "energy_above_hull_meV_per_atom": 24, "band_gap_eV": 2.86, "band_gap_with_spin_orbit_eV": 2.84, "magnetic_order_without_4f_moments": "none"}, "notes_on_the_results": {"notes": ["The gap with spin–orbit coupling is HSE06's, less the 0.02 eV that the coupling takes from the gap in VASP's r²SCAN on this structure. That is only an estimate. The least direct gap with it is estimated in the same way. The coupling can't be added in our DFT code, since our PAW files with 4f electrons in the core are only scalar-relativistic."]}, "run_times": {"this_property": ["Our DFT code, HSE06 single point with band energies (12 atoms, 36 k-points, bands at 8 k-points): 4.8 min on 16 vCPUs (AMD EPYC)."]}}